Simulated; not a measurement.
{"formula": "YTi2Ga2", "space_group": "I4/mmm", "property": "magnetic moments under pressure", "method": {"name": "r²SCAN, from cells of slightly less and more volume with the shape and atoms relaxed, at 0 K", "program": "dft", "known_error": "In our tests of r²SCAN on three strongly magnetic metals, the net moment's fall with pressure was within 12% of the measured one in two of them, but three times too small in YFe₂, and in 29 crystals whose d ln m/d ln V was 1 or more, another meta-GGA found no magnetic order in half, and typically differed by a factor of two in the rest."}, "notes": ["The remaining notes are on the crystal's structure and ground state.", "r²SCAN can give a metal moments that are too large, or that the real one lacks, and can choose the wrong order."], "caution": "The crystal's structure or ground state is in some doubt; see the notes after the results.", "values": {"log_moment_slope_with_log_volume": 1.16, "hydrostatic_bulk_modulus_GPa": 91.0}, "structure": {"cell": {"a": 4.035, "c": 12.081}, "sites": [["Y", "2a", 0, 0, 0], ["Ti", "4d", 0, 0.5, 0.25], ["Ga", "4e", 0, 0, 0.3976]], "relaxed_in": "r²SCAN", "starting_structure": "a calculated one from the Alexandria database"}, "ground_state": {"method": "r²SCAN", "program": "dft", "energy_above_hull_meV_per_atom": 63, "magnetic_order": "antiferromagnetic", "kind_of_order_is_decided_in_this_method": false}, "notes_on_the_results": {"notes": ["With 2% less and more volume (steps of 0.02 in ln V), and the shape and atoms relaxed, in the same magnetic order, the pressure changes by +1.89 and −1.75 GPa, which is a bulk modulus of 91.0 GPa. Each 1% of volume changes a by 0.39% and c by 0.22%.", "The integral of the spin density's size, which is 0.51 μB per atom, changes by −2.26% when squeezed and by +2.39% when stretched, so d ln m/d ln V is 1.16.", "The remaining notes are on the crystal's structure and ground state.", "The magnetic order is undecided, since the lowest states are too close to rank with confidence."]}, "run_times": {"this_property": ["r²SCAN relaxation in a fixed cell, 5 runs (10 atoms, 432 k-points, spin-polarised): from 21 s (2 steps) to 48 s (3 steps) on 16 vCPUs (Intel Xeon), summing to 2.9 min."]}}